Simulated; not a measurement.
{"formula": "Na2UO4", "space_group": "Pbam", "property": "spin–orbit splittings at the band edges", "method": {"name": "r²SCAN with spin–orbit coupling", "program": "dft", "known_error": "In our tests on 11 semiconductors with no atom heavier than tellurium, r²SCAN's split-off energies were typically 5% under the measured ones (in Carrier and Wei, arXiv:cond-mat/0403409), while its gaps are usually too narrow, and its spin splittings have had only one test against measurement (Sakano et al., arXiv:1205.3005)."}, "notes": ["The bands, and so the gap, were made self-consistent with spin–orbit coupling, with no atom moved.", "The crystal has an inversion, which with time reversal keeps every level twofold, so no band's spins are split.", "Coordinates of k are in the reciprocal axes of the conventional cell.", "The remaining notes are on the crystal's structure and ground state.", "Where empty 5f levels set the gap, that in r²SCAN can be far narrower than a hybrid functional's, and we haven't tested it against measurement.", "With spin–orbit coupling a gap in r²SCAN is usually too narrow, so it needn't be nearer the real one than the gap without."], "structure": {"cell": {"a": 5.686, "b": 9.694, "c": 3.51}, "sites": [["Na", "4g", 0.0582, 0.3158, 0], ["U", "2b", 0, 0, 0.5], ["O", "4g", 0.211, 0.0543, 0], ["O", "4h", 0.1459, 0.8216, 0.5]], "relaxed_in": "r²SCAN", "starting_structure": "a calculated one from the Materials Project"}, "values": {"r²SCAN_gap_without_the_coupling_eV": 2.13, "r²SCAN_gap_with_the_coupling_eV": 1.86, "valence_top_at": "Γ", "conduction_bottom_at": "zone-boundary point k = (0.5, 0.5, 0)", "valence_spin_splitting_meV": 0, "valence_spin_splitting_coefficient_α_eV_Å": 0, "conduction_spin_splitting_meV": 0, "conduction_spin_splitting_coefficient_α_eV_Å": 0}, "ground_state": {"method": "r²SCAN", "program": "dft", "energy_above_hull_meV_per_atom": 0, "magnetic_order": "none"}, "notes_on_the_results": {"notes": ["Without the coupling, neither edge is a threefold level that lies clear of the other bands, so no split-off energy is given."]}, "run_times": {"this_property": ["r²SCAN+SOC single point with band energies (14 atoms, 48 k-points, with a search for the band edges over many further k-points): 75 s on 16 vCPUs (AMD EPYC)."]}}